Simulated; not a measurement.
{"formula": "ScAl3C3", "space_group": "P6_3/mmc", "property": "point defect", "of": {"defect": "N on C's site", "site": ["C", "2d", "1/3", "2/3", 0.75]}, "method": {"name": "HSE06 supercell at one k-point, with the atoms held where r²SCAN left them after a search in PBEsol, and corrected for its size", "program": "VASP 6.6.1, with our DFT code for the band gap and the permittivities, and pydefect 0.10.1 for the correction", "known_error": "Twenty donors' levels were 0.13 eV from measured ones on average, but the eight deeper than 0.1 eV were 0.3 off and the worst 1.2."}, "notes": ["Only the nearest neighbours are listed, so longer bonds may be left out.", "A shallow level's depth isn't the hybrid's own, since the model takes its mass and permittivity from the study in r²SCAN.", "The remaining notes are on the crystal's structure and ground state.", "In an intermetallic compound, boride, carbide or silicide of a transition metal, the gap in r²SCAN can be too wide as well as too narrow."], "caution": "Some of these results are doubtful; see the notes after them.", "values": {"host_band_gap_eV": 0.74, "stable_charges": [1, 0], "further_charges_may_be_stable": true, "transition_levels": [{"charges": "+1/0", "above_valence_band_eV": 0.74, "below_conduction_band_eV": 0.0, "kind": "shallow donor"}]}, "structure": {"cell": {"a": 3.346, "c": 16.722}, "sites": [["Sc", "2a", 0, 0, 0], ["Al", "2c", "1/3", "2/3", 0.25], ["Al", "4f", "1/3", "2/3", 0.6295], ["C", "2d", "1/3", "2/3", 0.75], ["C", "4f", "1/3", "2/3", 0.0869]], "relaxed_in": "r²SCAN", "starting_structure": "a measured one from the Crystallography Open Database"}, "ground_state": {"method": "r²SCAN", "program": "our DFT code", "energy_above_hull_meV_per_atom": 0, "magnetic_order": "none"}, "notes_on_the_results": {"notes": ["Charges from +1 to −1 were calculated, in a supercell of 126 atoms whose images lie 10.0 Å apart. There, at one mean-value k-point, away from Γ, VASP relaxed nine defect structures with PBEsol, and then, with r²SCAN, the best at each charge that the defect held. A relaxation stops, often at its first step in the second functional, once it is predicted to gain under 4 meV more in the first or 8 meV in the second, and that gain is counted. One that runs out of steps may have up to 50 meV left. The size correction (after Kumagai and Oba) uses a static permittivity of 22 to over 200 by axis. Of two sites it is on the one that is lowest at a charge of +1, by 0.11 eV in PBEsol. Its other charges were started only there, and on another site its levels may differ.", "VASP then ran HSE06 on two of the defect's structures and on the perfect cell, with the atoms held. Those are the states that were stable in r²SCAN or might become so, and the hybrid hasn't tested any other charge. The valence-band top is the perfect cell's highest level, moved by r²SCAN's step from its k-point to the true top, and the gap of 0.7 eV is HSE06's by our DFT code.", "As the Fermi level rises through the gap, the defect's charge goes from +1 to 0. (+1/0) is shallow: no deeper state of its electron was found, and a hydrogen-like model with a calculated band mass of 0.39 free-electron masses binds it by under 0.01 eV. No negative state was found to be stable in the gap.", "Counting from the valence-band top, the study from r²SCAN's energies, in the same gap, has (+1/0) shallow, under 0.01 eV from the conduction-band bottom by a hydrogen-like model.", "At a charge of +1, it has 5 Al at 1.93 to 2.06 Å, where C had 5 Al at 1.93 to 2.01 Å.", "In HSE06 some of the charge is in a band at a charge of 0, so that state is left out.", "At a charge of −1 the extra electrons spread widely from each of the search's usual starting structures that settled in PBEsol, whose conduction band lies too low. So four distorted starting structures were relaxed again at a k-point where that band lies 0.28 eV higher. None gave a settled structure with those electrons localised in the gap. A DX centre isn't ruled out.", "These further numbers aren't settled. A state at a charge of 0 isn't counted, since some of the charge is in a band. If it is counted, then by HSE06's own states, at +1 and 0, (+1/0) lies 0.32 eV inside the conduction band. The energy of so spread an electron depends on the cell. At its one k-point, the perfect crystal's lowest empty level lies 0.52 eV above the conduction-band bottom, and the electron gains up to 0.09 eV by exchange with itself."]}, "run_times": {"this_property": ["Our DFT code, r²SCAN single point (14 atoms, 98 k-points): 6 s on 4 vCPUs (AMD EPYC).", "Our DFT code, HSE06 single point (14 atoms, 128 k-points): 22 s on 16 vCPUs (AMD EPYC).", "Our DFT code, r²SCAN single point with band energies (14 atoms, 162 k-points, bands at 4 k-points): 6 s on 4 vCPUs (AMD EPYC).", "Our DFT code, r²SCAN DFPT Γ-point phonons, permittivity and Born charges with their ground state (14 atoms, 128 k-points, 363-point k-mesh for the density and further k-points of its own for the field's response): 25 s on 16 vCPUs (AMD EPYC).", "Our DFT code, r²SCAN DFPT Γ-point phonons with their ground state (14 atoms, 507 k-points): 32 s on 16 vCPUs (AMD EPYC).", "pydefect, finite-size charge corrections, 9 runs: 3 to 6 s each on 4 vCPUs, summing to 40 s.", "Its runs, timed or not, include those on the perfect crystal, and the semilocal search for the defect's structures."]}}